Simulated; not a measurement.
{"formula": "Bi2HfS5", "space_group": "Cmcm", "property": "band gap under pressure", "method": {"name": "r²SCAN+rVV10, from cells of slightly less and more volume with the shape and atoms relaxed, at 0 K", "program": "dft", "known_error": "In our tests of r²SCAN on nine mostly stiff crystals without moments, the gap's dE/d ln V was on average 1.0 eV from the measured one and its dE/dP 7 meV per GPa, though a soft crystal's error per GPa can be many times that."}, "notes": ["The slopes leave out spin–orbit coupling, which can change them.", "The remaining notes are on the crystal's structure and ground state.", "Without spin–orbit coupling, the gap in r²SCAN+rVV10 of a compound of Pb, Bi or Po can be far wider than the real one, as it is in PbTe and Bi₂Te₃.", "With spin–orbit coupling a gap in r²SCAN+rVV10 is usually too narrow, so it needn't be nearer the real one than the gap without."], "caution": "Some of these results are doubtful; see the notes after them.", "structure": {"cell": {"a": 5.279, "b": 13.301, "c": 12.758}, "sites": [["Bi", "8f", 0, 0.1443, 0.0615], ["Hf", "4c", 0, 0.8053, 0.25], ["S", "4c", 0, 0.2737, 0.25], ["S", "8f", 0, 0.0532, 0.6231], ["S", "8f", 0, 0.3085, 0.5883]], "relaxed_in": "r²SCAN+rVV10", "starting_structure": "a calculated one from the Alexandria database"}, "values": {"gap_slope_with_pressure_meV_per_GPa": -78.7, "gap_slope_with_log_volume_eV": 3.84, "least_direct_gap_slope_with_log_volume_eV": 2.17, "hydrostatic_bulk_modulus_GPa": 48.8}, "ground_state": {"method": "r²SCAN+rVV10", "program": "dft", "energy_above_hull_meV_per_atom": 134, "band_gap_eV": 1.7, "band_gap_with_spin_orbit_eV": 1.13, "magnetic_order": "none"}, "notes_on_the_results": {"notes": ["With 2% less and more volume (steps of 0.02 in ln V), and the shape and atoms relaxed, the pressure changes by +0.98 and −0.97 GPa, which is a bulk modulus of 48.8 GPa. Each 1% of volume changes a by 0.01%, b by 0.85% and c by 0.13%.", "The r²SCAN+rVV10 gap changes by −76 meV when squeezed and by +78 meV when stretched, so dE/d ln V is 3.84 eV and dE/dP is −78.7 meV per GPa.", "The least direct gap changes by −45 meV when squeezed and by +41 meV when stretched, so its dE/d ln V is 2.17 eV and its dE/dP is −44.5 meV per GPa.", "Its elastic constants didn't settle whether the structure is mechanically stable, and these results are for it with its symmetry kept."]}, "run_times": {"this_property": ["r²SCAN+rVV10 relaxation in a fixed cell, 8 runs (16 atoms, 80 k-points): from 14 s (4 steps) to 32 s (6 steps) on 16 vCPUs, summing to 2.9 min.", "r²SCAN+rVV10 single point with band energies, 3 runs (16 atoms, 24 k-points, bands at 25 k-points): 6 to 23 s each on 16 vCPUs, summing to 36 s.", "Together these used 55 vCPU-minutes."]}}